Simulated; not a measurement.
{"formula": "TlNiVBr6", "space_group": "C2", "property": "relaxed structure and formation energy", "method": {"name": "r²SCAN+U+rVV10 (U = 2.4 eV on Ni and 1 eV on V)", "program": "our DFT code", "known_error": "On oxides and halides with a U in our tests, it missed measured formation enthalpies by 0.03 eV per atom and volumes by 2% on average. Its competing phases and elements may have used any of our builds. Put on one zero, their energies agreed within 0.13 meV per atom in nine of ten, but about one magnetic run in fifty ended in another state."}, "notes": ["A learned potential took the relaxation's first steps, and DFT finished it. No distortion of lower symmetry was looked for, except any that an order of spins or orbitals brings, so the crystal may be unstable against one.", "The values with spin–orbit coupling rest on a further run, with no atom moved and the spins started along c. All the others leave it out. In our tests on six compounds, our DFT code and VASP differed by 0.01 eV per atom on average in the coupling's effect on the formation energy.", "The hull is built from a list of measured and predicted phases of these elements, in the same method. Most of those were relaxed by a learned potential and then loosely by DFT, which in a few left the potential's cell as it was.", "The energies of the metals with a U, and of O₂, F₂ and Cl₂, each have a shift that is fitted to measured formation enthalpies.", "A label such as Br1 counts that element's sites, in the structure's order.", "Our list of phases has no other structure of this formula, so none was compared.", "Its gap is called direct or indirect in the zone of the magnetic cell, which is twice as large as the crystal's primitive cell and folds its bands.", "In our tests on five chlorides and bromides, the gap in r²SCAN with a U was up to 1.5 eV too narrow.", "r²SCAN+U+rVV10 can choose the wrong magnetic order, or give one to a crystal that really has none.", "With a U, an order of the d orbitals can distort a crystal far more than it really does."], "caution": "Some of these results are doubtful; see the notes after them.", "structure": {"cell": {"a": 6.621, "b": 11.419, "c": 7.147, "beta": 90.71}, "sites": [["Tl", "2a", 0, 0, 0], ["Ni", "2b", 0, 0.6685, 0.5], ["V", "2b", 0, 0.3323, 0.5], ["Br", "4c", 0.1263, 0.5013, 0.7061], ["Br", "4c", 0.1853, 0.8176, 0.7043], ["Br", "4c", 0.1862, 0.1879, 0.7052]], "relaxed_in": "r²SCAN+U+rVV10 (U = 2.4 eV on Ni and 1 eV on V)", "before_relaxation": {"source": "a calculated one from the Alexandria database", "space_group": "P312", "cell": {"a": 6.662, "c": 7.378}, "sites": [["Tl", "1a", 0, 0, 0], ["Ni", "1d", "1/3", "2/3", 0.5], ["V", "1f", "2/3", "1/3", 0.5], ["Br", "6l", 0.0002, 0.3726, 0.6967]]}}, "values": {"formation_energy_eV_per_atom": -0.861, "energy_above_hull_meV_per_atom": 45, "band_gap_eV": 1.25, "gap_is_direct": false, "least_direct_gap_eV": 1.33, "density_g_per_cm3": 4.88, "volume_Å3_per_atom": 30.02, "magnetic_order": "antiferromagnetic", "kind_of_order_is_decided_in_this_method": true, "net_moment_μB_per_formula_unit": 0.0, "formation_energy_with_spin_orbit_eV_per_atom": -0.838, "band_gap_with_spin_orbit_eV": 1.21, "dimensions_of_bonding": 3, "is_polar": true, "nearest_neighbours_Å": {"V–Br": 2.52, "Ni–Br": 2.55, "Tl–Br": 3.22}, "neighbours": {"Tl": "6 Br (2 at 3.22, 2 at 3.23 and 2 at 3.26 Å) [TlBr₆ octahedron, angles 81 to 99°]", "Ni": "6 Br (4 at 2.55 and 2 at 2.57 Å) [NiBr₆ octahedron, angles 83 to 98°]", "V": "6 Br (2 at 2.52 and 4 at 2.56 Å) [VBr₆ octahedron, angles 82 to 98°]", "Br1": "1 Ni at 2.55 Å, 1 V at 2.56 Å (Ni–Br–V 97°) and 1 Tl at 3.23 Å", "Br2": "1 Ni at 2.55 Å, 1 V at 2.56 Å (Ni–Br–V 96°) and 1 Tl at 3.22 Å", "Br3": "1 V at 2.52 Å, 1 Ni at 2.57 Å (V–Br–Ni 97°) and 1 Tl at 3.26 Å"}, "shortest_distances_of_other_pairs_Å": {"Ni–V": 3.8}, "lowest_mixture_of_other_formulas": [{"formula": "Tl3V2Br9", "space_group": "P6_3/mmc", "share_of_atoms": 0.518, "formation_energy_eV_per_atom": -1.018, "structure_is_by_analogy": true}, {"formula": "NiBr2", "space_group": "R-3m", "share_of_atoms": 0.333, "formation_energy_eV_per_atom": -0.666, "structure_is_from": "the Materials Project"}, {"formula": "VBr3", "space_group": "P-1", "share_of_atoms": 0.148, "formation_energy_eV_per_atom": -1.048, "structure_is_by_analogy": true}], "energy_above_that_mixture_meV_per_atom": 45}, "notes_on_the_results": {"notes": ["The crystal's relaxation began in space group P312 with 9 atoms in the primitive cell, and didn't keep that symmetry.", "Through its 6 Br, Tl shares corners with 6 Ni and 6 V. Through its 6 Br, Ni shares edges with 3 V, and corners with 6 Tl. Through its 6 Br, V shares edges with 3 Ni, and corners with 6 Tl.", "The formation energy is relative to hcp Tl, Ni's fitted energy, V's fitted energy and solid Br₂.", "Occupations of the d shells' natural orbitals, out of 1 for each spin, with U = 2.4 eV on Ni and 1 eV on V: Ni, majority 1.00 × 5 and minority 1.00 × 3, 0.20, 0.19; V, majority 0.99 × 2, 0.33, 0.29, 0.16 and minority 0.24, 0.23, 0.09, 0.06 × 2.", "The electrons with a U may settle in several states, and this is the lowest that a search found in this cell. The orbitals with a U have less symmetry than the starting structure, and the atoms were free to follow."]}, "run_times": {"relaxation_and_ground_state": ["The learned potential PET-OMat, first guess at the structure, which DFT may not use (9 atoms): 8 s on 4 vCPUs (AMD EPYC).", "Our DFT code, r²SCAN+U+rVV10 single point (9 atoms, 4×4×4 k-mesh, spin-polarised): 96 s on 4 vCPUs (Intel Xeon).", "Our DFT code, r²SCAN+U+rVV10 search for the lowest filling of the orbitals, 3 runs (spin-polarised, light settings): from 54 s (18 atoms, 9 k-points) to 6.0 min (9 atoms, 12 k-points) on 4 vCPUs (Intel Xeon), summing to 12 min.", "Our DFT code, r²SCAN+U+rVV10 single point, 21 runs: from 17 s (9 atoms, 24 k-points, spin-polarised, light settings) to 66 s (9 atoms, 36 k-points, spin-polarised) on 4 vCPUs (Intel Xeon), summing to 12 min.", "Our DFT code, r²SCAN+U+rVV10 single point, 4 runs (18 atoms, 12 k-points, spin-polarised, light settings): 10 to 14 s each on 16 vCPUs (Intel Xeon), summing to 48 s.", "Our DFT code, r²SCAN+U+rVV10 relaxation, 7 runs (spin-polarised): from 20 s (9 atoms, 32 k-points, 3 steps) to 78 s (18 atoms, 96 k-points, 4 steps) on 16 vCPUs (Intel Xeon), summing to 4.5 min.", "Our DFT code, r²SCAN+U+rVV10 single point with band energies, 4 runs (18 atoms, spin-polarised): from 21 s (12 k-points, bands at 11 k-points) to 65 s (96 k-points, bands at 50 k-points) on 16 vCPUs (Intel Xeon), summing to 3.1 min.", "Our DFT code, r²SCAN+U+rVV10+SOC single point with band energies (18 atoms, 12 k-points, bands at 11 k-points): 61 s on 16 vCPUs (Intel Xeon).", "Together these used 4.2 vCPU-hours."]}}